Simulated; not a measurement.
{"formula": "NbO", "space_group": "Pm-3m", "property": "core-level shift in X-ray photoemission", "of": {"line": "O 1s", "reference": "IrO₂, in space group 136"}, "method": {"name": "r²SCAN without spin–orbit coupling, with a core electron lifted to the Fermi level on one atom in a supercell of 48 atoms, and the valence electrons relaxed (ΔSCF). Our own script subtracts the reference crystal's result", "program": "VASP 6.6.1", "known_error": "In our tests on 43 lines of metals it missed the measured shifts by 0.3 eV on average, and Pd's and Pt's in intermetallics were about 0.6 too high."}, "notes": ["A positive shift is a higher binding energy than the reference's. The initial-state part is from the level's depth in the ground state, and the screening part is positive where the hole is screened less well than in the reference. Satellites, vibrations and surfaces are left out.", "The level's depth is from the crystal's own cell, and the screening part from two runs of the supercell with the same settings, with the hole and without. There the hole's atom is a species of its own, and the others may have softer PAW files.", "The reference was calculated at its measured structure."], "structure": {"cell": {"a": 4.217}, "sites": [["Nb", "3c", 0, 0.5, 0.5], ["O", "3d", 0.5, 0, 0]], "relaxed_in": "r²SCAN", "starting_structure": "a measured one from the Crystallography Open Database"}, "values": {"binding_energy_from_the_fermi_level_eV": 531.62, "binding_energy_shift_eV": 1.62, "initial_state_part_eV": 1.06, "screening_part_eV": 0.55, "counted_from": "the Fermi level", "reference_counted_from": "the Fermi level"}, "ground_state": {"method": "r²SCAN", "program": "our DFT code", "energy_above_hull_meV_per_atom": 0, "magnetic_order": "none"}, "run_times": {"this_property": ["VASP, r²SCAN ground state with its core levels, 2 runs (6 atoms): 18 s (1,372 k-points) and 61 s (1,408 k-points) on 16 vCPUs (AMD EPYC).", "VASP, r²SCAN ΔSCF core-level binding energy from a ground state and a core-hole run, 2 runs (48 atoms): 9.1 min (54 k-points) and 15 min (75 k-points) on 16 vCPUs.", "Together these used 6.7 vCPU-hours.", "Its runs, timed or not, include those on its reference."]}}